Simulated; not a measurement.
{"formula": "CrNiPt2", "space_group": "P4/mmm", "property": "plasma frequency and Fermi velocity", "method": {"name": "r²SCAN", "program": "The DFT code and BoltzTraP2 26.3.1", "known_error": "In our tests on 28 metals, its plasma frequencies missed the measured ones by 13% in the median and were mostly too high, most of all in the magnets Fe and FeSn, at 1.7 and 2.6 times the measured."}, "notes": ["BoltzTraP2 interpolated the bands from 810 irreducible k-points. The sums over the Fermi surface are at 300 K, without spin–orbit coupling. The plasma frequency is Drude's, unscreened. All electrons are taken to have one mean free path λ, which isn't calculated. Correlations that make electrons heavier are left out.", "These are the figures of the magnetic order that is given, and can change much with that order.", "The remaining notes are on the crystal's structure and ground state.", "r²SCAN puts the magnetic metals Cr, Fe and Co too low in energy beside many of their compounds, so one that has been made can seem unstable, most of all where that element is among its competing phases.", "r²SCAN can give a metal moments that are too large, or that the real one lacks, and can choose the wrong order."], "structure": {"cell": {"a": 3.845, "c": 3.696}, "sites": [["Cr", "1a", 0, 0, 0], ["Ni", "1c", 0.5, 0.5, 0], ["Pt", "2e", 0, 0.5, 0.5]], "relaxed_in": "r²SCAN", "starting_structure": "a calculated one from the Alexandria database"}, "values": {"plasma_frequency_eV": 5.19, "rms_fermi_velocity_1e5_m_per_s": 4.39, "resistivity_times_mean_free_path_1e-16_ohm_m2": 8.7, "lowest_plasma_frequency_eV": 5.16, "highest_plasma_frequency_eV": 5.2, "resistivity_times_mean_free_path_along_best_axis_1e-16_ohm_m2": 8.63, "resistivity_times_mean_free_path_along_worst_axis_1e-16_ohm_m2": 8.74, "spin_polarisation_of_current_percent": 23}, "ground_state": {"method": "r²SCAN", "program": "dft", "energy_above_hull_meV_per_atom": 28, "magnetic_order": "ferromagnetic"}, "notes_on_the_results": {"notes": ["The plasma frequency is 5.20 eV in the ab plane and 5.16 along c, with a root mean square of 5.19.", "The resistivity times λ is 8.74 × 10⁻¹⁶ Ω m² in the ab plane and 8.63 along c, with a harmonic mean of 8.70.", "The mean plasma frequency is 4.06 eV for the majority spin and 3.22 eV for the minority spin, which add in squares. In these sums the two spins have 0.44 and 0.28 states per eV and atom, with root-mean-square velocities of 4.41 and 4.37 × 10⁵ m/s. With one relaxation time, the current's spin polarisation is 23%, in favour of the majority spin."]}, "run_times": {"this_property": ["r²SCAN single point with band energies, 5 runs (4 atoms, 4,050 k-points, spin-polarised): from 12 s (bands at 135 k-points) to 17 s (bands at 810 k-points) on 16 vCPUs (AMD EPYC), summing to 74 s.", "BoltzTraP2, band interpolation and Boltzmann transport, 3 runs (4 atoms): from 11 s (12 bands, 135 irreducible k-points) to 21 s (15 bands, 810 irreducible k-points) on 4 vCPUs (Intel Xeon), summing to 45 s.", "Together these used 23 vCPU-minutes."]}}